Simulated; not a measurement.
{"film": "amorphous In–Ga–Zn oxide (In:Ga:Zn = 2:1:2)", "defect": "one added H", "method": "Plane-wave PAW DFT in VASP 6.6.1, with the potentials In_d, Ga_d_GW, Zn, O and H, at 450 eV, in a periodic amorphous cell of about 72 metal atoms, made self-consistent at the one k-point (¼, ¼, ¼). Each run begins with a rough one in PBEsol, which in a charged cell gives a BRMIX warning, as it starts from neutral atoms. Every run is a single point at a structure that r²SCAN relaxed in our DFT code, in a cell that a learned potential had quenched. A defect's structure is a minimum from a search about one site. It needn't be the lowest there, nor its charge the stable one. The cell has one defect for about 100 O, and a uniform background cancels any charge. Its O are matched to the perfect film's by the least movement, which also names any vacant site, and a distance from the defect is from the nearest of that site and its H. The O K edge is the absorption of X-rays by one O's 1s electron, in the dipole approximation, as the mean of three polarisations. The cell is made self-consistent, without spin, with a whole 1s electron or half of one taken from that O and from the cell, in the meta-GGA r²SCAN or LAK. With that density held, the empty levels are found at four special k-points. A line's energy is its level, plus the cost in total energy of the whole hole in the same functional, plus one constant for each method, which puts crystalline ZnO's highest peak at 537.6 eV, the median of seven published spectra, which span 1.1 eV. Lines are Gaussians, 1 eV wide at half height, and there are no vibrations or excitations of a second electron. Everything is for 528 to 548 eV. The edge is where the cross-section first reaches 0.25 Mb, the mean energy is weighted by it, and a peak is a maximum that stands out by 3% of the highest. An initial-state shift is the depth of r²SCAN's 1s level with no hole, less the mean in the perfect cell. For that, the levels of the half of the atoms that lie furthest from the defect are aligned with the perfect cell's. The O is the hydroxyl's, or at a vacancy the one within 4 Å whose level the vacancy changes most, up or down. It's compared with the O at the same site of the perfect film. A film's spectrum would be the mean over all its O. The initial-state shifts aren't corrected for the charged defect's periodic images or background. In, Ga and Zn count as bonded to O within 2.65, 2.35 and 2.5 Å, and to H within 2.45, 2.2 and 2.25, and H to O within 1.3.", "film's_making": "The film is modelled by 7 cubic, periodic and stoichiometric cells of 161 atoms, with no surface and no hydrogen of their own. A learned potential cooled each from a melt, at 10 K/ps from 1,900 to 700 K, at no pressure. 1 more of this film's cells was dropped for beginning to crystallise. r²SCAN relaxed the cells to zero pressure, though a cube keeps a shear stress of about 1 GPa, and aged them: it put a vacancy (neutral, and +2) or a proton at each O, or a hydride beside each metal atom, relaxed, undid that and relaxed again, and kept any form that was over 0.04 eV lower with no O–O or metal–metal bond. A wider search can still find lower ones. A sputtered or ALD film isn't made so, and its structure may differ.", "known_errors": "At three sites in r²SCAN with a whole hole, a 3×3×3 mesh in place of the four k-points changed the cross-section by 1% on average, and moved the edge and peaks by at most 0.1 eV, though a faint peak can come or go. No larger cell was tried, and no second code has repeated a spectrum.", "lab_check": "Six measured peaks of crystalline β-Ga₂O₃, In₂O₃ and Mg(OH)₂ were compared with our nearest ones. On the scale that we had fixed beforehand, from the highest peaks of ZnO and MgO, r²SCAN's with a whole hole were 1.0 eV off on average, or 30% of the peaks' spacing, which misses our bar of 15%. That matched different peaks of MgO, so after seeing the spectra we set the scale here on ZnO alone. On it the miss is 0.5 eV (15%) with a whole hole in either functional, which is no fresh test. Half a hole does as well on the oxides, but gives no separate first peak in the hydroxide. The heights weren't checked, and we found no measured spectrum of a film like these or of a defect.", "series": "O K edges: added H atoms in amorphous In–Ga–Zn oxide (In:Ga:Zn = 2:1:2)", "cell": {"name": "cell 2, site 106", "atoms_with_no_defect": "In28 Ga14 Zn28 O91", "side_Å": 12.71, "film's_density_g/cm³": 6.03}, "charge": "+1", "hydrogen_is": "a hydroxyl", "atoms_within_4_Å_of_the_defect_or_described_below,_by_their_numbers_in_this_cell,_xyz_in_Å": "H 161: 0.00 0.00 0.00; O 153: -0.66 0.17 0.69; O 159: 1.64 1.42 0.20; O 115: -0.12 -1.88 -1.27; Ga 29: 0.68 1.23 1.81; Zn 62: -1.54 -1.75 0.41; Ga 38: -1.98 1.42 -0.30; O 106: -1.96 0.16 -1.71; O 157: 1.50 -1.87 1.32; Ga 30: -0.79 -0.85 -2.69; O 127: -0.81 2.83 -0.50; In 2: 1.72 -2.75 -0.58; O 156: 0.45 -0.12 3.31; O 143: 2.71 -1.14 -1.61; Zn 64: 3.33 0.51 -0.26; Ga 36: 0.42 -1.92 2.84; Zn 45: 2.14 0.21 -2.84; O 134: -2.85 1.62 1.45; O 94: -1.14 -2.67 2.20; O 144: 0.31 0.24 -3.71; O 75: -0.07 2.86 2.42; O 135: -3.56 -1.28 0.30; In 25: 1.99 3.19 -0.85; O 149: 2.32 1.68 2.73", "about_this_form": ["A wider search in r²SCAN has since found a lower form at this site and charge.", "The film doesn't go back once this defect is undone, so its changes include a lasting rearrangement."], "O": "atom 153", "is": "a hydroxyl's O", "neighbours_(and_how_many_O_each_metal_has)": "Ga at 2.04 Å (5 O), Ga at 2.07 Å (5 O), Zn at 2.13 Å (5 O); H at 0.974 Å", "from_the_defect_Å": 0.97, "in_the_perfect_film": "Ga at 1.87 Å (4 O), Ga at 1.98 Å (5 O), Zn at 2.05 Å (5 O)", "moved_from_there_Å": 0.62, "initial-state_shift_in_r²SCAN_eV": 1.21, "of_which_the_change_from_the_perfect_film_eV": 1.03, "absorption_in_the_perfect_film": {"cross-section_in_Mb_at_every_0.5_eV_from_528_eV": {"r²SCAN, whole hole": "0.00 0.00 0.00 0.00 0.00 0.01 0.02 0.08 0.18 0.32 0.54 0.89 1.29 1.51 1.33 0.85 0.63 0.63 0.66 0.67 0.66 0.66 0.64 0.61 0.54 0.47 0.42 0.42 0.48 0.51 0.45 0.38 0.35 0.36 0.36 0.35 0.34 0.35 0.35 0.33 0.30", "r²SCAN, half a hole": "0.00 0.00 0.00 0.00 0.01 0.02 0.06 0.12 0.21 0.30 0.44 0.66 1.01 1.50 1.54 1.13 0.87 0.81 0.84 0.82 0.82 0.82 0.82 0.78 0.71 0.61 0.52 0.56 0.66 0.65 0.56 0.48 0.46 0.44 0.42 0.40 0.40 0.40 0.39 0.36 0.33", "LAK, whole hole": "0.00 0.00 0.00 0.00 0.00 0.01 0.03 0.09 0.18 0.33 0.55 0.91 1.35 1.52 1.25 0.79 0.60 0.61 0.62 0.64 0.62 0.63 0.62 0.59 0.52 0.45 0.40 0.39 0.44 0.49 0.45 0.39 0.36 0.36 0.36 0.35 0.34 0.34 0.34 0.32 0.30"}, "peaks_in_eV_(and_Mb)": {"r²SCAN, whole hole": "534.5 (1.51), 537.4 (0.67), 542.4 (0.51)", "r²SCAN, half a hole": "534.8 (1.62), 542.2 (0.67)", "LAK, whole hole": "534.4 (1.53), 542.5 (0.49)"}, "edge_eV": {"r²SCAN, whole hole": 532.28, "r²SCAN, half a hole": 532.25, "LAK, whole hole": 532.26}, "mean_energy_eV": {"r²SCAN, whole hole": 538.46, "r²SCAN, half a hole": 538.75, "LAK, whole hole": 538.43}}, "absorption_with_the_defect": {"cross-section_in_Mb_at_every_0.5_eV_from_528_eV": {"r²SCAN, whole hole": "0.00 0.00 0.00 0.00 0.00 0.00 0.00 0.00 0.00 0.01 0.03 0.09 0.21 0.36 0.64 1.21 1.94 2.09 1.39 0.87 0.72 0.68 0.60 0.57 0.70 0.78 0.70 0.65 0.65 0.60 0.52 0.50 0.58 0.59 0.48 0.37 0.35 0.38 0.41 0.41 0.38", "r²SCAN, half a hole": "0.00 0.00 0.00 0.00 0.00 0.00 0.00 0.00 0.01 0.02 0.06 0.11 0.17 0.24 0.39 0.67 1.15 1.54 1.44 1.22 1.06 0.96 0.82 0.84 0.99 0.96 0.88 0.87 0.87 0.79 0.66 0.67 0.75 0.73 0.60 0.50 0.47 0.49 0.50 0.47 0.46", "LAK, whole hole": "0.00 0.00 0.00 0.00 0.00 0.00 0.00 0.00 0.00 0.01 0.04 0.10 0.21 0.38 0.67 1.29 1.98 2.01 1.33 0.82 0.66 0.64 0.59 0.54 0.63 0.74 0.69 0.62 0.60 0.59 0.52 0.47 0.53 0.58 0.51 0.40 0.35 0.37 0.40 0.40 0.38"}, "peaks_in_eV_(and_Mb)": {"r²SCAN, whole hole": "536.3 (2.15), 540.4 (0.78), 544.3 (0.60)", "r²SCAN, half a hole": "536.6 (1.55), 540.1 (1.00), 544.2 (0.76)", "LAK, whole hole": "536.2 (2.11), 540.5 (0.74), 544.5 (0.58)"}, "edge_eV": {"r²SCAN, whole hole": 534.15, "r²SCAN, half a hole": 534.55, "LAK, whole hole": 534.13}, "mean_energy_eV": {"r²SCAN, whole hole": 539.61, "r²SCAN, half a hole": 540.31, "LAK, whole hole": 539.58}}, "change_from_the_perfect_film_eV": {"edge": {"r²SCAN, whole hole": 1.87, "r²SCAN, half a hole": 2.3, "LAK, whole hole": 1.87}, "mean energy": {"r²SCAN, whole hole": 1.15, "r²SCAN, half a hole": 1.57, "LAK, whole hole": 1.15}}, "run_times": ["r²SCAN ground state, with core levels and field gradients, in VASP, 2 runs (161 to 162 atoms): 604 to 639 s each on 16 vCPUs (AMD EPYC).", "r²SCAN single point with a core hole, and its absorption at that density, in VASP, 2 runs (161 to 162 atoms): 1,901 to 2,322 s each on 16 vCPUs (AMD EPYC, Intel Xeon).", "r²SCAN single point with half a core hole, and its absorption at that density, in VASP, 2 runs (161 to 162 atoms): 1,832 to 1,840 s each on 16 vCPUs (Intel Xeon).", "LAK single point with a core hole, and its absorption at that density, in VASP, 2 runs (161 to 162 atoms): 1,408 to 2,170 s each on 16 vCPUs (AMD EPYC, Intel Xeon).", "LAK ground state, with core levels and field gradients, in VASP, 2 runs (161 to 162 atoms): 600 to 726 s each on 16 vCPUs (Intel Xeon)."]}